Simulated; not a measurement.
{"formula": "C22H20F4I2N4O2", "space_group": "P-1", "property": "relaxed structure and formation energy", "method": {"name": "r²SCAN+rVV10", "program": "dft", "known_error": "On molecular and organic crystals with hydrogen in our tests, none with a Hubbard U, it put 14 formation energies 0.1 eV per atom below their measured enthalpies, and made volumes 5% too small, on average. Its competing phases and elements may have used any of our builds. Put on one zero, their energies agreed within 0.13 meV per atom in nine of ten, but about one magnetic run in fifty ended in another state."}, "notes": ["The values with spin–orbit coupling rest on a further run, with no atom moved. All the others leave it out.", "The hull is built from a list of measured and predicted phases of these elements, in the same method. Most of those were relaxed by a learned potential and then loosely by DFT, which in a few left the potential's cell as it was.", "The formation energy leaves out zero-point energy, which matters with so much hydrogen, and in our tests those of compounds rich in N–H bonds lay 0.06 to 0.19 eV per atom below their measured enthalpies.", "The cohesive energy is relative to free atoms, and not to free molecules.", "An organic compound can lie far above the hull and still keep, since its bonds change only over high barriers.", "The groups are judged by their atoms' distances, and leave out bonds to metals.", "A label such as C1 counts that element's sites, in the structure's order.", "The formation energy is relative to graphite, H₂ molecules, O₂ molecules, N₂ molecules, solid I₂ and F₂ molecules.", "Our list of phases has no other structure of this formula, so none was compared.", "In a crystal of molecules, the gap in r²SCAN+rVV10 was typically 35 to 45% narrower than by G₀W₀ in our tests."], "values": {"formation_energy_eV_per_atom": -0.249, "energy_above_hull_meV_per_atom": 310, "cohesive_energy_eV_per_atom": 4.84, "band_gap_eV": 3.48, "gap_is_direct": false, "least_direct_gap_eV": 3.5, "density_g_per_cm3": 2.09, "volume_Å3_per_atom": 10.32, "magnetic_order": "none", "formation_energy_with_spin_orbit_eV_per_atom": -0.249, "band_gap_with_spin_orbit_eV": 3.44, "least_direct_gap_with_spin_orbit_eV": 3.45, "covalent_groups_of_non_metals_per_formula_unit": {"C6F4I2": 1, "C8H10N2O": 2}, "dimensions_of_bonding": 0, "is_polar": false, "nearest_neighbours_Å": {"H–N": 1.02, "C–H": 1.08, "C–O": 1.24, "C–N": 1.33, "C–F": 1.34, "C–C": 1.39, "C–I": 2.11}, "neighbours": {"C1 and C8": "1 F at 1.34 Å and 2 C at 1.39 Å", "C2 and C3": "1 H at 1.08 Å and 2 C at 1.39 Å (C–C–C 119°)", "C4 and C6": "1 H at 1.09 Å, 1 N at 1.33 to 1.34 Å and 1 C at 1.39 Å (N–C–C 123°)", "C5": "3 C (2 at 1.39 and 1 at 1.50 Å)", "C7": "2 C at 1.39 Å (117° apart) and 1 I at 2.11 Å", "C9": "3 H at 1.09 Å and 1 C at 1.50 Å", "C10": "2 H at 1.09 and 1.10 Å (107° apart), 1 N at 1.45 Å and 1 C at 1.50 Å (N–C–C 110°)", "C11": "1 O at 1.24 Å, 1 N at 1.34 Å (O–C–N 123°) and 1 C at 1.50 Å", "H1, H3, H4, H5, H6, H7, H8, H9 and H10": "1 C at 1.08 to 1.10 Å", "H2": "1 N at 1.02 Å, facing 1 O at 1.94 Å (N–H···O 162°)", "O": "1 C at 1.24 Å", "N1": "2 C at 1.33 and 1.34 Å (118° apart)", "N2": "1 H at 1.02 Å and 2 C at 1.34 and 1.45 Å (C–N–C 122°)", "I": "1 C at 2.11 Å", "F1 and F2": "1 C at 1.34 Å"}, "lowest_mixture_of_other_formulas": [{"formula": "C", "share_of_atoms": 0.398}, {"formula": "NH4HF2", "space_group": "Pmna", "share_of_atoms": 0.247, "formation_energy_eV_per_atom": -1.183, "structure_is_from": "the Materials Project"}, {"formula": "NH4I", "space_group": "P4/nmm", "share_of_atoms": 0.222, "formation_energy_eV_per_atom": -0.499, "structure_is_from": "the Materials Project"}, {"formula": "(H3O)F", "space_group": "Pnma", "share_of_atoms": 0.062, "formation_energy_eV_per_atom": -1.363, "structure_is_from": "the Materials Project"}, {"formula": "NH4HCO3", "space_group": "Pccn", "share_of_atoms": 0.062, "formation_energy_eV_per_atom": -0.965, "structure_is_from": "the Materials Project"}, {"formula": "CO2", "space_group": "Pa-3", "share_of_atoms": 0.009, "formation_energy_eV_per_atom": -1.384, "structure_is_from": "the Materials Project"}], "energy_above_that_mixture_meV_per_atom": 310}, "structure": {"cell": {"a": 4.834, "b": 9.37, "c": 12.898, "alpha": 104.84, "beta": 98.61, "gamma": 90.89}, "sites": [["C", "2i", 0.0045, 0.0158, 0.1086], ["C", "2i", 0.022, 0.3391, 0.6548], ["C", "2i", 0.0798, 0.5662, 0.7935], ["C", "2i", 0.096, 0.496, 0.1523], ["C", "2i", 0.1392, 0.4831, 0.694], ["C", "2i", 0.1535, 0.7135, 0.2858], ["C", "2i", 0.1867, 0.0883, 0.9638], ["C", "2i", 0.188, 0.1013, 0.0733], ["C", "2i", 0.2695, 0.9319, 0.5901], ["C", "2i", 0.3208, 0.5464, 0.6301], ["C", "2i", 0.3968, 0.7884, 0.5968], ["H", "2i", 0.0683, 0.2694, 0.579], ["H", "2i", 0.023, 0.7115, 0.622], ["H", "2i", 0.0441, 0.9271, 0.5896], ["H", "2i", 0.1463, 0.434, 0.0746], ["H", "2i", 0.1687, 0.6781, 0.8285], ["H", "2i", 0.2487, 0.8252, 0.3144], ["H", "2i", 0.3184, 0.469, 0.5503], ["H", "2i", 0.3157, 0.9607, 0.5176], ["H", "2i", 0.3659, 1.0186, 0.6611], ["H", "2i", 0.4615, 0.4379, 0.3287], ["O", "2i", 0.3585, 0.2357, 0.4173], ["N", "2i", 0.2144, 0.6327, 0.1916], ["N", "2i", 0.2282, 0.6898, 0.6201], ["I", "2i", 0.4502, 0.223, 0.9066], ["F", "2i", 0.025, 0.032, 0.2157], ["F", "2i", 0.3754, 0.1941, 0.1487]], "relaxed_in": "r²SCAN+rVV10", "before_relaxation": {"source": "a measured one from the Crystallography Open Database", "space_group": "P-1", "cell": {"a": 4.845, "b": 9.716, "c": 13.075, "alpha": 104.1, "beta": 98.36, "gamma": 91.25}, "sites": [["C", "2i", 0.0107, 0.011, 0.1067], ["C", "2i", 0.0138, 0.3478, 0.6581], ["C", "2i", 0.0822, 0.563, 0.7969], ["C", "2i", 0.0948, 0.4975, 0.1502], ["C", "2i", 0.136, 0.4854, 0.6978], ["C", "2i", 0.1627, 0.7024, 0.2816], ["C", "2i", 0.1796, 0.0885, 0.9645], ["C", "2i", 0.1839, 0.0963, 0.0714], ["C", "2i", 0.2898, 0.9168, 0.5902], ["C", "2i", 0.3247, 0.5452, 0.634], ["C", "2i", 0.4078, 0.7765, 0.599], ["H", "2i", 0.0495, 0.2898, 0.5921], ["H", "2i", 0.0638, 0.7072, 0.6304], ["H", "2i", 0.0882, 0.9117, 0.5915], ["H", "2i", 0.1312, 0.4432, 0.0831], ["H", "2i", 0.1661, 0.656, 0.8275], ["H", "2i", 0.2488, 0.7954, 0.3092], ["H", "2i", 0.3171, 0.4791, 0.5627], ["H", "2i", 0.3242, 0.9367, 0.523], ["H", "2i", 0.3807, 0.9929, 0.6503], ["H", "2i", 0.4798, 0.445, 0.329], ["O", "2i", 0.3492, 0.2485, 0.4149], ["N", "2i", 0.2169, 0.6272, 0.1878], ["N", "2i", 0.2353, 0.6843, 0.6221], ["I", "2i", 0.4399, 0.2209, 0.9077], ["F", "2i", 0.03, 0.0255, 0.2123], ["F", "2i", 0.3725, 0.1892, 0.1446]]}}, "measured": ["Measured at 100 K: a = 4.845 Å, b = 9.716 Å, c = 13.075 Å, α = 104.10°, β = 98.36° and γ = 91.25° (CrystEngComm, 2008; COD 7202410). The relaxed volume is 5.4% smaller. In the measured cell, the relaxed fractional coordinates put every atom but H within 0.18 Å of its measured place, and every H within 0.29 Å. A measured place of H is often rough, above all where it was found with X-rays, which hardly see H and put it too near the atom that it is bonded to."], "notes_on_the_results": {"notes": ["DFT reaches this structure both by itself and after a learned potential has taken the relaxation's first steps. No distortion of lower symmetry was looked for, except any that an order of spins or orbitals brings, so the crystal may be unstable against one.", "Its volume ends 5% smaller than in the measured structure from which it began. The calculation leaves out thermal and zero-point expansion.", "The strongest bonds, judged by their lengths, form separate C₈H₁₀ON₂ and C₆I₂F₄ groups, and the shortest contact between those is H–O at 1.94 Å. That joins two of one kind of part, and not parts of different kinds. Between atoms other than H it is N–I at 2.74 Å.", "No moments survive from a start with parallel spins.", "The band gap is indirect, from the zone-boundary point k = (0.5, 0, 0) to a point near k = (0.41, −0.3, 0.18). At their nearest, the two edges' k-points lie 0.23 Å⁻¹ apart. The least direct gap lies at the zone-boundary point k = (0.5, 0, 0). Here k is in the reciprocal axes of the conventional cell."]}, "run_times": {"relaxation_and_ground_state": ["The learned potential PET-MAD, first guess at the structure, which DFT may not use (54 atoms): 47 s on 4 vCPUs (AMD EPYC).", "r²SCAN+rVV10 single point, 3 runs (54 atoms): from 11 s (16 k-points, spin-polarised) to 17 s (20 k-points, spin-polarised) on 16 vCPUs, summing to 39 s.", "r²SCAN+rVV10 relaxation, 4 runs (54 atoms): from 21 s (20 k-points, 2 steps) to 55 s (16 k-points, 17 steps) on 16 vCPUs (Intel Xeon), summing to 2.3 min.", "r²SCAN+rVV10 single point with band energies, 3 runs (54 atoms, 20 k-points): from 11 s (bands at 15 k-points) to 32 s (bands at 105 k-points) on 16 vCPUs (Intel Xeon), summing to 57 s.", "r²SCAN+rVV10+SOC single point with band energies (54 atoms, 16 k-points, bands at 11 k-points): 34 s on 16 vCPUs (Intel Xeon).", "Together these used 74 vCPU-minutes."]}}